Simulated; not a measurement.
{"material": "Al₀.₀₆₂₅Ga₀.₉₃₇₅N/Al₀.₅₆₂₅Ga₀.₄₃₇₅N on GaN(0001)", "family": "junctions of wurtzite nitrides and oxides", "design": {"substrate": "GaN", "face": "0001", "first": "Al0.0625Ga0.9375N", "second": "Al0.5625Ga0.4375N"}, "junction": "Al₀.₀₆₂₅Ga₀.₉₃₇₅N/Al₀.₅₆₂₅Ga₀.₄₃₇₅N on GaN(0001)", "substrate": "GaN", "face": "0001", "method": "VASP. Each layer is strained to the substrate's lattice and relaxed in r²SCAN+rVV10. Its band edges are HSE06's, plus the shift that spin–orbit coupling gives the valence edge in r²SCAN. A superlattice of the two, relaxed in r²SCAN, lines them up. An alloy's conduction edge is the centre of its lowest unfolded valley.", "check_against_measurements": {"summary": "Against ten measured wurtzite junctions, all with GaN or ZnO as one side, changes in the barrier for holes were worse than predicting none. That comes from ScAlN on GaN, which missed a second-hand value (Jin et al., 2020, as quoted by Lonergan et al., 2026) by 0.79 eV. Our DFT code gives the same barrier within 0.01, and the cause is unchecked. Scandium was left out of these rules after that was seen. The other nine missed by 0.07 on average, where their measured barriers average only 0.11 and none is over 0.25, so they miss the bar too. Of four barriers for electrons, two came out at about half the measured value, and one at over twice it. Larger barriers are unchecked, and the gaps weren't scored.", "properties": {"barrier for electrons": {"bar": "missed, with only four measured junctions against the six needed, which were 0.18 eV off on barriers that average 0.33", "least_change_taken_as_resolved": "0.35 eV"}, "barrier for holes": {"bar": "missed, with an error in a change of 0.25 eV, or 0.09 without one junction with scandium, where predicting no change has 0.17 and the bar is half of that", "least_change_taken_as_resolved": "0.35 eV"}}, "failed": {"barrier for holes, counting one junction with scandium, which was then left out of the family": "an error in a change of 0.25 eV, against a bar of 0.09 and 0.17 for predicting no change"}}, "limits": "The atoms are at rest and the interfaces abrupt. Each layer is taken as coherent and uniform, whether or not it could be grown so. This method's gaps are mostly too small, by up to about 0.3 eV in cubic III–V compounds, 0.5 in cubic II–VI ones and 0.9 in ZnO, so it can close a narrow gap that is really open. On this polar face the layers' polarisation gives them fields. The barriers are the steps at the interfaces, without those. An alloy's small cell can split its top valence bands without any strain, which lifts its valence edge. The small cell also mixes the valleys, so the conduction edge can lie 0.3 eV above the cell's lowest level, and is then uncertain by about 0.1. The line-up is the mean over two cuts of the alloy's cell, of which the first is shown.", "definition": "A barrier is the step in energy that a carrier meets in passing from the first layer into the second, as the mean of the superlattice's two interfaces. For electrons it is the second layer's conduction edge less the first's, and for holes the first layer's valence edge less the second's.", "barriers_eV": {"HSE06": {"electrons": 0.582, "holes": 0.286}, "HSE06 with spin–orbit coupling": {"electrons": 0.582, "holes": 0.289}}, "alignment_as_calculated": "of type I, with both carriers in the first layer, though its smaller barrier is near enough to zero for the method's error to change the type", "fields_along_0001_in_the_superlattices_layers_MV_per_cm": [-2.5, 2.3], "first_layer": {"material": "Al0.0625Ga0.9375N", "cell": "one special quasirandom structure of 32 atoms", "unstrained_a_by_Vegards_law_A": 3.177, "mean_strain_in_plane_percent": 0.16, "strain_along_growth_axis_percent": -0.05, "mean_tensile_stress_in_plane_GPa": 0.8, "mean_bond_lengths_A": {"Al–N": 1.897, "Ga–N": 1.948}, "band_gap_eV": {"HSE06": 3.349, "HSE06 with spin–orbit coupling": 3.346}, "HSE06_valleys_above_conduction_edge_eV": {"Γ": [0.0], "U": [2.1, 2.1, 2.1], "K": [2.98], "M": [3.01, 3.01, 3.01]}, "r2SCAN_splitting_of_top_two_valence_bands_by_strain_and_the_cells_low_symmetry_eV": 0.004, "structure_before_relaxing": {"cell_A": [[6.364, 0.0, 0.0], [-3.182, 5.511, 0.0], [0.0, 0.0, 10.326]], "symbols": ["Al", "N", "Ga", "N", "Ga", "N", "Ga", "N", "Ga", "N", "Ga", "N", "Ga", "N", "Ga", "N", "Ga", "N", "Ga", "N", "Ga", "N", "Ga", "N", "Ga", "N", "Ga", "N", "Ga", "N", "Ga", "N"], "positions_A": [[0.0, 1.837, 1.291], [0.0, 1.837, 3.227], [1.591, 0.919, 3.872], [1.591, 0.919, 0.645], [0.0, 1.837, 6.454], [0.0, 1.837, 8.39], [1.591, 0.919, 9.035], [1.591, 0.919, 5.809], [-1.591, 4.593, 1.291], [-1.591, 4.593, 3.227], [0.0, 3.674, 3.872], [0.0, 3.674, 0.645], [-1.591, 4.593, 6.454], [-1.591, 4.593, 8.39], [0.0, 3.674, 9.035], [0.0, 3.674, 5.809], [3.182, 1.837, 1.291], [3.182, 1.837, 3.227], [4.773, 0.919, 3.872], [4.773, 0.919, 0.645], [3.182, 1.837, 6.454], [3.182, 1.837, 8.39], [4.773, 0.919, 9.035], [4.773, 0.919, 5.809], [1.591, 4.593, 1.291], [1.591, 4.593, 3.227], [3.182, 3.674, 3.872], [3.182, 3.674, 0.645], [1.591, 4.593, 6.454], [1.591, 4.593, 8.39], [3.182, 3.674, 9.035], [3.182, 3.674, 5.809]]}, "structure_after_relaxing": {"cell_A": [[6.364, 0.0, 0.0], [-3.182, 5.511, 0.0], [0.0, 0.0, 10.33]], "symbols": ["Al", "N", "Ga", "N", "Ga", "N", "Ga", "N", "Ga", "N", "Ga", "N", "Ga", "N", "Ga", "N", "Ga", "N", "Ga", "N", "Ga", "N", "Ga", "N", "Ga", "N", "Ga", "N", "Ga", "N", "Ga", "N"], "positions_A": [[-0.0, 1.837, 1.282], [-0.0, 1.837, 3.179], [1.585, 0.922, 3.859], [1.556, 0.939, 0.671], [0.0, 1.837, 6.452], [-0.0, 1.837, 8.399], [1.588, 0.92, 9.043], [1.589, 0.92, 5.811], [-1.59, 4.594, 1.284], [-1.591, 4.593, 3.234], [-0.0, 3.667, 3.859], [0.0, 3.634, 0.671], [-1.589, 4.594, 6.45], [-1.588, 4.594, 8.404], [-0.0, 3.671, 9.043], [-0.0, 3.672, 5.811], [3.182, 1.836, 1.284], [3.182, 1.837, 3.234], [4.779, 0.922, 3.859], [4.808, 0.939, 0.671], [3.182, 1.835, 6.45], [3.182, 1.834, 8.404], [4.776, 0.92, 9.043], [4.775, 0.92, 5.811], [1.59, 4.594, 1.284], [1.591, 4.593, 3.234], [3.182, 3.674, 3.868], [3.182, 3.674, 0.65], [1.589, 4.594, 6.45], [1.588, 4.594, 8.404], [3.182, 3.674, 9.033], [3.182, 3.674, 5.82]]}}, "second_layer": {"material": "Al0.5625Ga0.4375N", "cell": "one special quasirandom structure of 32 atoms", "unstrained_a_by_Vegards_law_A": 3.137, "mean_strain_in_plane_percent": 1.43, "strain_along_growth_axis_percent": -0.57, "mean_tensile_stress_in_plane_GPa": 6.7, "mean_bond_lengths_A": {"Al–N": 1.907, "Ga–N": 1.958}, "band_gap_eV": {"HSE06": 4.216, "HSE06 with spin–orbit coupling": 4.217}, "HSE06_valleys_above_conduction_edge_eV": {"Γ": [0.0], "U": [1.55, 1.55, 1.56], "K": [2.13], "M": [2.16, 2.17, 2.17]}, "r2SCAN_splitting_of_top_two_valence_bands_by_strain_and_the_cells_low_symmetry_eV": 0.149, "structure_before_relaxing": {"cell_A": [[6.364, 0.0, 0.0], [-3.182, 5.511, 0.0], [0.0, 0.0, 10.038]], "symbols": ["Al", "N", "Al", "N", "Ga", "N", "Al", "N", "Ga", "N", "Al", "N", "Al", "N", "Ga", "N", "Al", "N", "Ga", "N", "Al", "N", "Ga", "N", "Ga", "N", "Al", "N", "Al", "N", "Ga", "N"], "positions_A": [[0.0, 1.837, 1.255], [0.0, 1.837, 3.137], [1.591, 0.919, 3.764], [1.591, 0.919, 0.627], [0.0, 1.837, 6.274], [0.0, 1.837, 8.156], [1.591, 0.919, 8.783], [1.591, 0.919, 5.646], [-1.591, 4.593, 1.255], [-1.591, 4.593, 3.137], [0.0, 3.674, 3.764], [0.0, 3.674, 0.627], [-1.591, 4.593, 6.274], [-1.591, 4.593, 8.156], [0.0, 3.674, 8.783], [0.0, 3.674, 5.646], [3.182, 1.837, 1.255], [3.182, 1.837, 3.137], [4.773, 0.919, 3.764], [4.773, 0.919, 0.627], [3.182, 1.837, 6.274], [3.182, 1.837, 8.156], [4.773, 0.919, 8.783], [4.773, 0.919, 5.646], [1.591, 4.593, 1.255], [1.591, 4.593, 3.137], [3.182, 3.674, 3.764], [3.182, 3.674, 0.627], [1.591, 4.593, 6.274], [1.591, 4.593, 8.156], [3.182, 3.674, 8.783], [3.182, 3.674, 5.646]]}, "structure_after_relaxing": {"cell_A": [[6.364, 0.0, 0.0], [-3.182, 5.511, 0.0], [0.0, 0.0, 10.066]], "symbols": ["Al", "N", "Al", "N", "Ga", "N", "Al", "N", "Ga", "N", "Al", "N", "Al", "N", "Ga", "N", "Al", "N", "Ga", "N", "Al", "N", "Ga", "N", "Ga", "N", "Al", "N", "Al", "N", "Ga", "N"], "positions_A": [[0.008, 1.834, 1.248], [0.039, 1.856, 3.154], [1.594, 0.922, 3.758], [1.594, 0.955, 0.634], [0.009, 1.836, 6.264], [0.036, 1.815, 8.214], [1.596, 0.917, 8.791], [1.628, 0.901, 5.65], [-1.592, 4.598, 1.264], [-1.593, 4.593, 3.229], [-0.002, 3.669, 3.766], [-0.003, 3.639, 0.668], [-1.591, 4.597, 6.245], [-1.592, 4.638, 8.152], [-0.004, 3.68, 8.779], [-0.002, 3.709, 5.663], [3.175, 1.836, 1.251], [3.143, 1.86, 3.15], [4.77, 0.926, 3.756], [4.771, 0.957, 0.694], [3.175, 1.838, 6.261], [3.143, 1.815, 8.158], [4.765, 0.919, 8.789], [4.739, 0.904, 5.709], [1.593, 4.589, 1.264], [1.594, 4.55, 3.217], [3.184, 3.667, 3.775], [3.185, 3.636, 0.659], [1.592, 4.587, 6.244], [1.59, 4.594, 8.14], [3.184, 3.674, 8.77], [3.185, 3.669, 5.682]]}}, "superlattice_before_relaxing": {"cell_A": [[6.364, 0.0, 0.0], [-3.182, 5.511, 0.0], [0.0, 0.0, 30.595]], "symbols": ["Al", "N", "Ga", "N", "Ga", "N", "Ga", "N", "Ga", "N", "Ga", "N", "Ga", "N", "Ga", "N", "Ga", "N", "Ga", "N", "Ga", "N", "Ga", "N", "Ga", "N", "Ga", "N", "Ga", "N", "Ga", "N", "Al", "N", "Ga", "N", "Ga", "N", "Ga", "N", "Ga", "N", "Ga", "N", "Ga", "N", "Ga", "N", "Al", "N", "Al", "N", "Ga", "N", "Al", "N", "Ga", "N", "Al", "N", "Al", "N", "Ga", "N", "Al", "N", "Ga", "N", "Al", "N", "Ga", "N", "Ga", "N", "Al", "N", "Al", "N", "Ga", "N", "Al", "N", "Al", "N", "Ga", "N", "Al", "N", "Al", "N", "Ga", "N", "Ga", "N", "Al", "N"], "positions_A": [[-0.0, 1.837, 1.282], [-0.0, 1.837, 3.179], [1.585, 0.922, 3.859], [1.556, 0.939, 0.671], [0.0, 1.837, 6.452], [-0.0, 1.837, 8.399], [1.588, 0.92, 9.043], [1.589, 0.92, 5.811], [-1.59, 4.594, 1.284], [-1.591, 4.593, 3.234], [-0.0, 3.667, 3.859], [-0.0, 3.634, 0.671], [-1.589, 4.594, 6.45], [-1.588, 4.594, 8.404], [-0.0, 3.671, 9.043], [-0.0, 3.672, 5.811], [3.182, 1.836, 1.284], [3.182, 1.837, 3.234], [4.779, 0.922, 3.859], [4.808, 0.939, 0.671], [3.182, 1.835, 6.45], [3.182, 1.834, 8.404], [4.776, 0.92, 9.043], [4.775, 0.92, 5.811], [1.59, 4.594, 1.284], [1.591, 4.593, 3.234], [3.182, 3.674, 3.868], [3.182, 3.674, 0.65], [1.589, 4.594, 6.45], [1.588, 4.594, 8.404], [3.182, 3.674, 9.033], [3.182, 3.674, 5.82], [-0.0, 1.837, 11.612], [-0.0, 1.837, 13.509], [1.585, 0.922, 14.189], [1.556, 0.939, 11.001], [-1.59, 4.594, 11.615], [-1.591, 4.593, 13.565], [-0.0, 3.667, 14.189], [-0.0, 3.634, 11.001], [3.182, 1.836, 11.615], [3.182, 1.837, 13.565], [4.779, 0.922, 14.189], [4.808, 0.939, 11.001], [1.59, 4.594, 11.615], [1.591, 4.593, 13.565], [3.182, 3.674, 14.199], [3.182, 3.674, 10.98], [0.008, 1.834, 16.743], [0.039, 1.856, 18.65], [1.594, 0.922, 19.253], [1.594, 0.955, 16.13], [0.009, 1.836, 21.76], [0.036, 1.815, 23.71], [1.596, 0.917, 24.287], [1.628, 0.901, 21.145], [-1.592, 4.598, 16.759], [-1.593, 4.593, 18.724], [-0.002, 3.669, 19.261], [-0.003, 3.639, 16.163], [-1.591, 4.597, 21.74], [-1.592, 4.638, 23.647], [-0.004, 3.68, 24.275], [-0.002, 3.709, 21.158], [3.175, 1.836, 16.746], [3.143, 1.86, 18.646], [4.77, 0.926, 19.252], [4.771, 0.957, 16.19], [3.175, 1.838, 21.756], [3.143, 1.815, 23.653], [4.765, 0.919, 24.284], [4.739, 0.904, 21.205], [1.593, 4.589, 16.759], [1.594, 4.55, 18.713], [3.184, 3.667, 19.271], [3.185, 3.636, 16.154], [1.592, 4.587, 21.74], [1.59, 4.594, 23.635], [3.184, 3.674, 24.265], [3.185, 3.669, 21.177], [0.008, 1.834, 26.81], [0.039, 1.856, 28.716], [1.594, 0.922, 29.319], [1.594, 0.955, 26.196], [-1.592, 4.598, 26.826], [-1.593, 4.593, 28.79], [-0.002, 3.669, 29.328], [-0.003, 3.639, 26.229], [3.175, 1.836, 26.813], [3.143, 1.86, 28.712], [4.77, 0.926, 29.318], [4.771, 0.957, 26.256], [1.593, 4.589, 26.826], [1.594, 4.55, 28.779], [3.184, 3.667, 29.337], [3.185, 3.636, 26.22]]}, "superlattice_after_relaxing": {"cell_A": [[6.364, 0.0, 0.0], [-3.182, 5.511, 0.0], [0.0, 0.0, 30.595]], "symbols": ["Al", "N", "Ga", "N", "Ga", "N", "Ga", "N", "Ga", "N", "Ga", "N", "Ga", "N", "Ga", "N", "Ga", "N", "Ga", "N", "Ga", "N", "Ga", "N", "Ga", "N", "Ga", "N", "Ga", "N", "Ga", "N", "Al", "N", "Ga", "N", "Ga", "N", "Ga", "N", "Ga", "N", "Ga", "N", "Ga", "N", "Ga", "N", "Al", "N", "Al", "N", "Ga", "N", "Al", "N", "Ga", "N", "Al", "N", "Al", "N", "Ga", "N", "Al", "N", "Ga", "N", "Al", "N", "Ga", "N", "Ga", "N", "Al", "N", "Al", "N", "Ga", "N", "Al", "N", "Al", "N", "Ga", "N", "Al", "N", "Al", "N", "Ga", "N", "Ga", "N", "Al", "N"], "positions_A": [[0.006, 1.84, 1.275], [0.004, 1.838, 3.175], [1.585, 0.921, 3.851], [1.554, 0.942, 0.638], [-0.0, 1.837, 6.444], [0.0, 1.838, 8.399], [1.589, 0.92, 9.04], [1.589, 0.919, 5.81], [-1.59, 4.593, 1.262], [-1.591, 4.593, 3.222], [-0.0, 3.668, 3.848], [-0.001, 3.628, 0.642], [-1.589, 4.593, 6.445], [-1.588, 4.594, 8.407], [0.001, 3.672, 9.042], [-0.0, 3.672, 5.808], [3.175, 1.838, 1.277], [3.18, 1.838, 3.231], [4.78, 0.921, 3.843], [4.808, 0.941, 0.693], [3.183, 1.835, 6.442], [3.183, 1.834, 8.405], [4.776, 0.92, 9.04], [4.776, 0.92, 5.805], [1.59, 4.585, 1.27], [1.592, 4.59, 3.226], [3.183, 3.675, 3.859], [3.183, 3.67, 0.624], [1.59, 4.594, 6.442], [1.589, 4.594, 8.405], [3.182, 3.675, 9.031], [3.183, 3.675, 5.818], [-0.0, 1.836, 11.609], [-0.001, 1.834, 13.51], [1.584, 0.925, 14.196], [1.556, 0.939, 11.003], [-1.589, 4.596, 11.616], [-1.59, 4.595, 13.573], [-0.001, 3.663, 14.186], [0.001, 3.634, 11.007], [3.182, 1.834, 11.613], [3.183, 1.833, 13.567], [4.78, 0.926, 14.2], [4.809, 0.939, 11.003], [1.59, 4.596, 11.618], [1.59, 4.596, 13.577], [3.183, 3.671, 14.193], [3.182, 3.675, 10.987], [0.002, 1.836, 16.757], [0.035, 1.858, 18.654], [1.594, 0.922, 19.252], [1.588, 0.958, 16.163], [0.01, 1.836, 21.768], [0.036, 1.816, 23.713], [1.597, 0.918, 24.292], [1.628, 0.901, 21.142], [-1.592, 4.591, 16.756], [-1.593, 4.59, 18.719], [-0.002, 3.671, 19.268], [-0.002, 3.629, 16.143], [-1.591, 4.598, 21.746], [-1.593, 4.64, 23.648], [-0.005, 3.682, 24.282], [-0.002, 3.711, 21.161], [3.179, 1.837, 16.747], [3.146, 1.86, 18.643], [4.769, 0.924, 19.261], [4.776, 0.96, 16.173], [3.173, 1.838, 21.761], [3.142, 1.817, 23.654], [4.764, 0.92, 24.294], [4.738, 0.903, 21.208], [1.591, 4.588, 16.749], [1.592, 4.55, 18.704], [3.183, 3.667, 19.274], [3.184, 3.633, 16.145], [1.592, 4.588, 21.75], [1.591, 4.595, 23.64], [3.184, 3.674, 24.275], [3.184, 3.67, 21.176], [0.009, 1.835, 26.815], [0.04, 1.857, 28.712], [1.588, 0.926, 29.336], [1.595, 0.957, 26.197], [-1.59, 4.602, 26.836], [-1.589, 4.597, 28.8], [-0.001, 3.664, 29.341], [-0.004, 3.64, 26.232], [3.174, 1.834, 26.826], [3.143, 1.855, 28.724], [4.777, 0.928, 29.336], [4.77, 0.959, 26.26], [1.59, 4.592, 26.835], [1.59, 4.553, 28.785], [3.183, 3.668, 29.334], [3.185, 3.636, 26.23]]}, "run_times": ["r²SCAN+rVV10 relaxation of a strained layer in VASP, 2 runs (32 atoms): 1,131 to 1,335 s each on 16 vCPUs (AMD EPYC, Intel Xeon).", "r²SCAN and HSE06 levels of a strained layer in VASP, 2 runs (32 atoms): 1,163 to 3,605 s each on 16 vCPUs (AMD EPYC, Intel Xeon).", "r²SCAN levels of a strained layer, without and with spin–orbit coupling, in VASP, 2 runs (32 atoms): 733 to 864 s each on 16 vCPUs (AMD EPYC, Intel Xeon).", "r²SCAN relaxation of the superlattice in VASP, 2 runs (96 atoms): 781 to 1,534 s each on 60 vCPUs (AMD EPYC, Intel Xeon)."]}